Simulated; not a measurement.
{"formula": "Zn5TeSe4", "space_group": "I-4m2", "property": "surface energy and band edges", "of": {"face": "(0 0 1)", "terminations": ["half a plane of Zn, with Se at 1.39 Å, Zn at 2.77 Å, Se at 4.16 Å, Zn at 5.55 Å, Se at 6.93 Å, Zn at 8.33 Å and Te at 9.94 Å beneath it as cut", "half a plane of Zn, with Se at 1.39 Å, Zn at 2.78 Å and Te at 4.40 Å beneath it as cut"]}, "method": {"name": "r²SCAN on a slab, with HSE06 for the band edges that are marked so", "program": "dft", "known_error": "In our tests on ten faces, ionisation energies were on average 0.4 eV off in HSE06 and 0.8 in r²SCAN, and up to 1.1 and 1.7 too low (MgO), and seven faces' affinities 0.3 and 0.4 eV off on average, and up to 0.9 and 1.2; the surface energy is untested."}, "notes": ["The cut leaves half of one plane on each side, and a face that ends in a whole plane can have very different values.", "The cut breaks 12.0 Zn–Se (2.47 Å) bonds per nm², for the two new faces together.", "The slab's two sides differ, so its energy and stress are their means, and any pair of numbers is in the order of the terminations.", "The slab is bare and stoichiometric. A learned potential (PET-OMat) chose its cut and starting positions, from which r²SCAN relaxed it, with its middle held. A reconstruction may have been missed.", "The remaining notes are on the crystal's structure and ground state.", "The gap in r²SCAN is typically 20 to 30% too narrow, by our tests.", "With spin–orbit coupling a gap in r²SCAN is usually too narrow, so it needn't be nearer the real one than the gap without."], "caution": "Some of these results are doubtful; see the notes after them.", "values": {"mean_surface_energy_J_per_m2": 0.57, "ionisation_energy_eV": [5.38, 5.39], "electron_affinity_eV": [3.81, 3.82], "ionisation_energy_hse06_eV": [5.65, 5.67], "electron_affinity_hse06_eV": [3.58, 3.6], "mean_tensile_surface_stress_averaged_over_directions_N_per_m": -0.2, "outer_atoms_move_out_from_slab_middle_A": [{"Zn": -1.19}, {"Zn": -1.2}]}, "structure": {"cell": {"a": 4.078, "c": 28.681}, "sites": [["Zn", "2a", 0, 0, 0], ["Zn", "4e", 0, 0, 0.1937], ["Zn", "4e", 0, 0, 0.4033], ["Te", "2c", 0, 0.5, 0.25], ["Se", "4f", 0, 0.5, 0.0483], ["Se", "4f", 0, 0.5, 0.6451]], "relaxed_in": "r²SCAN", "starting_structure": "a calculated one from the Materials Project", "slab": {"atoms": 40, "thickness_A": 28.7, "surface_cell": {"a": 5.77, "b": 5.77, "gamma": 90.0}}}, "ground_state": {"method": "r²SCAN", "program": "dft", "energy_above_hull_meV_per_atom": 15, "magnetic_order": "none"}, "notes_on_the_results": {"notes": ["Relaxing moves Zn atoms by up to 1.2 Å, so the values are of a face that has rearranged, and may no longer end as it was cut.", "The values leave out spin–orbit coupling, which takes the crystal's gap from 1.58 to 1.37 eV, and can move both band edges.", "Another cut of this face gives 0.54 J/m², as the mean of its two sides.", "Another cut of this face gives 0.57 J/m²."]}, "run_times": {"this_property": ["The learned potential PET-OMat, first guess at the structure, which DFT may not use (10 atoms): 7 s on 4 vCPUs (Intel Xeon).", "The learned potential PET-OMat, screening and relaxations of candidate slabs, 4 runs (at most 128 atoms): from 22 s (1 face) to 3.3 min (14 faces) on 16 vCPUs, summing to 5.3 min.", "r²SCAN relaxation in a fixed cell, 10 runs (cell with vacuum): from 9 s (20 atoms, 9 k-points, 3 steps) to 91 s (90 atoms, 3 k-points, 5 steps) on 16 vCPUs (AMD EPYC), summing to 6.1 min.", "r²SCAN single point, 17 runs: from 21 s (40 atoms, 16 k-points, cell with vacuum) to 4.0 min (50 atoms, 56 k-points, cell with vacuum) on 16 vCPUs (AMD EPYC), summing to 20 min.", "r²SCAN single point, 11 runs: from 12 s (10 atoms, 48 k-points) to 85 s (50 atoms, 3 k-points, cell with vacuum) on 4 vCPUs (AMD EPYC), summing to 5.8 min.", "r²SCAN single point with band energies, 5 runs (cell with vacuum): from 53 s (40 atoms, 16 k-points, bands at 28 k-points) to 3.5 min (90 atoms, 4 k-points, bands at 13 k-points) on 16 vCPUs (AMD EPYC), summing to 9.7 min.", "r²SCAN single point with band energies, 2 runs (10 atoms, bands at 1 k-point): 8 s (25 k-points) and 10 s (49 k-points) on 4 vCPUs (AMD EPYC).", "HSE06 single point (10 atoms, 49 k-points): 18 s on 16 vCPUs (AMD EPYC).", "HSE06 single point (60 atoms, 3 k-points, cell with vacuum): 87 min on 32 vCPUs (AMD EPYC).", "HSE06 single point, 4 runs (cell with vacuum): from 4.1 min (20 atoms, 9 k-points) to 35 min (50 atoms, 3 k-points) on 16 vCPUs (AMD EPYC), summing to 50 min.", "Together these used 71 vCPU-hours.", "These runs were for 7 cuts of its faces together."]}}